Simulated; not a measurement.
{"material": "amorphous SiO₂/largely crystalline HfO₂ with an oxide layer of 75% Al and 25% Zr", "family": "dipole layers between amorphous silica and largely crystalline hafnia", "design": {"dopant": "Al", "codopant": "Zr", "share": 25}, "added_cations_1e14_per_cm2": {"Al": 5.44, "Zr": 1.81}, "method": "Learned potentials made this structure. NEP89 quenched the two films, and PET-MAD relaxed them, and then, with every mass set to 25 u, melted the middle of the stack at 5000 K, held it at 3200 K for 4.5 ps, cooled it to 1400 K in 9 ps and then to 100 K, and relaxed it. r²SCAN at 500 eV (PAW, Γ point, dipole correction) then relaxed it for up to 12 steps, towards 0.12 eV/Å. Atoms tagged 0 stayed where the potentials put them, and those tagged 2 moved as one body. The undoped stacks' and crystalline oxides' values were calculated beforehand in the DFT code, with the same PAW files. A threshold shift is the vacuum step of a blank, which is the same stack with a layer of HfO₂, less this stack's.", "check_against_measurements": "This method missed its check: for six elements, differences between mean shifts were 0.32 V off, where 0.25 was allowed and predicting no change gives 0.44. That supports a large change's direction, and not its size. The other quantities are unchecked. Measured with Al alone, in other stacks: +40 mV for each 10¹⁴/cm² (Suarez-Segovia et al., IEEE Electron Device Letters), and +0.12 V for 0.56 nm of its oxide (Zheng et al., IEEE Transactions on Electron Devices, 2022). No measured shift was compared for Zr.", "limits": "There is no silicon channel, gate metal or fixed charge, and the layer was put at the interface by hand. The potentials have no explicit long-range electrostatics. PET-MAD's energies favour large dipoles more than r²SCAN's do, so it probably exaggerates differences between layers. The slab's free faces can set its gap. The melt's height is fixed by an assumed volume for each oxide, which the added thickness mostly repeats.", "note": "This is one small glass. Its step scatters from glass to glass by 0.6 to 1.2 V, depending on the layer, so only the mean of many is a prediction. A state's shares are as the DFT code divides it among the atoms, and another division would give other shares.", "zero_of_the_shifts": "The blank only adds HfO₂ to HfO₂, which should shift nothing, yet its vacuum step lies 0.26 ± 0.05 V from that of the stack with no layer, for an unknown cause. So the zero of these shifts is unsure by about that much, and those from the blank were mostly more negative than the measured ones.", "threshold_shift_of_all_cells_V": {"mean": 0.137, "standard_error": 0.077, "cells": 126, "mean_from_the_stack_with_no_layer": 0.397}, "r2SCAN": {"vacuum_step_hafnia_less_silica_eV": -1.155, "slab_gap_eV": 4.009, "highest_filled_state_shares": {"O": 0.96, "Si": 0.0, "Hf": 0.04, "Al": 0.0, "Zr": 0.0}, "lowest_empty_state_shares": {"O": 0.35, "Si": 0.01, "Hf": 0.14, "Al": 0.0, "Zr": 0.5}, "threshold_shift_V": -0.535, "largest_force_left_eV_per_angstrom": 0.106, "dopants": {"Al": {"effective_coordination_number": 3.93, "oxygen_bond_angstrom": 1.771, "share_of_its_oxygens_on_Si": 0.4, "share_of_its_oxygens_on_Hf": 0.65}, "Zr": {"effective_coordination_number": 5.3, "oxygen_bond_angstrom": 2.091, "share_of_its_oxygens_on_Si": 0.5, "share_of_its_oxygens_on_Hf": 0.6}}, "Si_O_Si_bridges": 40, "oxygens_on_one_Si": 16, "O_O_bonds": 0}, "structure_from_the_learned_potentials": {"cell_angstrom": [10.5, 10.5, 29.0], "elements": "O O O O O O O O O Si O O Si Si O Si Si Si O O O O O O O Si O O O O O Si O O O O O O O O O O Si Si Si O Si O O O Si O O O Si Si O O Si Si Si O Si O Si Si O O Si O Si Si O Hf O O O O O O O Hf Hf O O O Hf Hf O Hf O O O Hf Hf O Hf O O O Hf O O O O O O Hf O O O O Hf O O Hf O Hf Hf O O O O Hf O Hf O O O O O Hf O Hf Hf O Hf Hf O Hf O Hf O O O Al Al O O O O O O O Al Zr O O Al O Al O Zr Al O", "tags": "100100010010101110101101110110001101111000110010000000101110111110110000222121121221112121122211111112121211212221111122122112111222221221222122111111111111111111111", "positions_angstrom": [[4.35, 2.971, 9.06], [7.977, 2.748, 7.02], [0.426, 9.484, 7.602], [3.241, 2.921, 15.376], [2.584, 2.646, 5.892], [4.185, 0.449, 6.354], [9.515, 9.741, 5.416], [1.606, 6.006, 9.914], [2.039, 4.202, 7.919], [7.746, 1.691, 8.216], [1.394, 1.117, 15.141], [6.371, 1.012, 7.759], [3.125, 1.85, 9.384], [0.568, 9.525, 5.976], [8.261, 6.191, 15.296], [5.08, 4.391, 9.47], [4.367, 0.168, 13.503], [9.56, 9.828, 8.39], [6.569, 9.925, 10.218], [1.297, 8.131, 5.479], [8.414, 6.211, 10.264], [4.029, 0.56, 9.917], [8.597, 4.931, 5.779], [7.982, 8.337, 11.8], [7.566, 2.128, 9.816], [1.222, 6.354, 11.431], [0.085, 3.268, 6.391], [9.736, 2.688, 11.16], [4.868, 6.693, 12.516], [8.351, 9.051, 7.635], [9.152, 0.88, 8.22], [5.559, 10.349, 7.012], [5.838, 4.599, 13.794], [10.45, 7.366, 11.492], [2.138, 6.81, 7.654], [2.095, 2.503, 10.46], [9.344, 9.402, 9.918], [7.486, 2.545, 12.657], [2.425, 7.231, 12.066], [9.245, 4.48, 8.362], [2.243, 1.184, 8.045], [7.773, 6.522, 7.73], [8.895, 6.987, 11.58], [3.87, 7.934, 12.125], [9.147, 3.828, 6.854], [1.614, 5.299, 5.596], [4.826, 5.073, 12.566], [8.038, 7.598, 5.393], [1.598, 0.23, 5.643], [6.657, 4.666, 8.989], [1.607, 3.85, 6.4], [4.051, 5.562, 8.912], [10.165, 6.702, 6.759], [6.602, 9.758, 5.872], [8.289, 2.084, 11.293], [1.216, 6.734, 6.319], [1.425, 3.349, 17.947], [8.622, 6.016, 12.807], [4.99, 9.753, 9.793], [2.69, 1.112, 6.476], [9.332, 5.629, 14.204], [5.891, 0.208, 13.032], [8.01, 9.615, 10.818], [4.357, 8.574, 10.712], [10.419, 3.815, 17.567], [8.066, 5.465, 8.91], [5.122, 4.457, 11.117], [0.839, 4.915, 11.963], [8.619, 6.443, 6.357], [5.19, 9.317, 8.244], [2.451, 5.576, 8.667], [8.099, 9.102, 6.023], [5.637, 3.898, 21.79], [4.168, 7.399, 23.177], [2.872, 2.152, 23.552], [4.652, 8.957, 16.846], [5.314, 9.148, 23.603], [9.865, 8.183, 16.666], [9.338, 3.644, 18.744], [8.167, 3.9, 21.6], [6.695, 7.07, 17.414], [6.754, 5.648, 22.08], [1.503, 2.151, 22.077], [1.888, 1.924, 19.962], [5.617, 0.472, 18.422], [9.022, 9.082, 14.476], [1.505, 9.15, 22.075], [0.206, 9.943, 15.363], [0.066, 2.148, 23.604], [7.967, 8.04, 16.041], [0.313, 6.162, 14.504], [2.873, 9.153, 23.55], [2.871, 5.654, 23.551], [4.168, 0.398, 23.18], [0.842, 0.395, 18.941], [0.228, 0.014, 17.17], [2.773, 3.854, 19.282], [1.792, 8.653, 15.352], [10.053, 2.952, 16.274], [4.694, 6.798, 19.039], [4.308, 4.656, 15.532], [2.918, 7.4, 21.592], [1.456, 9.178, 19.844], [5.312, 5.648, 23.602], [3.772, 6.513, 15.442], [8.122, 5.651, 23.556], [4.381, 2.695, 19.533], [5.837, 5.39, 18.088], [0.387, 3.901, 21.79], [6.959, 9.141, 20.021], [0.388, 7.401, 21.79], [0.066, 9.15, 23.603], [9.418, 7.4, 23.182], [9.522, 0.818, 19.315], [9.215, 3.98, 14.209], [5.7, 8.547, 18.598], [6.648, 9.303, 15.081], [7.675, 0.394, 19.377], [4.166, 3.898, 23.18], [8.168, 0.4, 21.598], [7.12, 2.224, 19.953], [8.124, 2.152, 23.557], [8.169, 7.399, 21.598], [0.747, 6.888, 16.316], [2.022, 5.681, 19.894], [6.755, 2.15, 22.082], [4.083, 9.202, 19.632], [3.552, 1.395, 12.898], [7.44, 9.66, 17.492], [2.917, 0.4, 21.594], [5.64, 0.4, 21.79], [9.42, 0.398, 23.181], [0.389, 0.4, 21.786], [1.503, 5.652, 22.076], [2.782, 7.554, 19.48], [5.314, 2.149, 23.607], [6.756, 9.15, 22.08], [3.854, 0.831, 19.579], [5.642, 7.399, 21.789], [9.418, 3.899, 23.184], [8.123, 9.152, 23.555], [5.865, 0.106, 16.394], [2.915, 3.9, 21.596], [0.065, 5.65, 23.605], [4.17, 0.426, 15.198], [2.828, 2.786, 13.593], [0.833, 3.22, 11.528], [2.85, 0.791, 17.789], [3.505, 4.422, 13.301], [8.396, 0.428, 11.731], [9.492, 1.055, 14.364], [6.918, 1.538, 15.296], [6.179, 4.284, 16.294], [0.026, 5.409, 17.293], [8.05, 3.721, 19.826], [7.309, 3.401, 14.52], [3.95, 4.631, 17.622], [2.343, 7.451, 17.514], [3.326, 8.079, 16.1], [6.931, 5.066, 19.664], [2.818, 1.327, 16.099], [1.12, 2.785, 13.262], [7.765, 0.112, 13.821], [0.059, 2.42, 14.674], [3.821, 9.137, 13.234]]}, "structure_after_r2SCAN": {"cell_angstrom": [10.5, 10.5, 29.0], "elements": "O O O O O O O O O Si O O Si Si O Si Si Si O O O O O O O Si O O O O O Si O O O O O O O O O O Si Si Si O Si O O O Si O O O Si Si O O Si Si Si O Si O Si Si O O Si O Si Si O Hf O O O O O O O Hf Hf O O O Hf Hf O Hf O O O Hf Hf O Hf O O O Hf O O O O O O Hf O O O O Hf O O Hf O Hf Hf O O O O Hf O Hf O O O O O Hf O Hf Hf O Hf Hf O Hf O Hf O O O Al Al O O O O O O O Al Zr O O Al O Al O Zr Al O", "tags": "100100010010101110101101110110001101111000110010000000101110111110110000222121121221112121122211111112121211212221111122122112111222221221222122111111111111111111111", "positions_angstrom": [[4.362, 2.942, 9.025], [7.977, 2.748, 7.02], [0.426, 9.484, 7.602], [3.488, 2.566, 15.35], [2.584, 2.646, 5.892], [4.185, 0.449, 6.354], [9.515, 9.741, 5.416], [1.596, 5.956, 9.918], [2.039, 4.202, 7.919], [7.746, 1.691, 8.216], [1.749, 0.688, 15.078], [6.371, 1.012, 7.759], [3.184, 1.783, 9.372], [0.568, 9.525, 5.976], [8.52, 5.717, 15.287], [5.082, 4.366, 9.459], [4.69, -0.109, 13.542], [9.56, 9.828, 8.39], [6.605, 9.777, 10.242], [1.297, 8.131, 5.479], [8.415, 6.234, 10.27], [4.083, 0.49, 9.91], [8.597, 4.931, 5.779], [8.148, 8.3, 11.912], [7.594, 2.103, 9.812], [1.306, 6.206, 11.471], [0.085, 3.268, 6.391], [9.824, 2.553, 11.173], [4.965, 6.502, 12.54], [8.351, 9.051, 7.635], [9.152, 0.88, 8.22], [5.559, 10.349, 7.012], [5.979, 4.404, 13.822], [10.542, 7.228, 11.566], [2.138, 6.81, 7.654], [2.186, 2.379, 10.489], [9.367, 9.31, 9.895], [7.492, 2.509, 12.552], [2.528, 7.07, 12.084], [9.245, 4.48, 8.362], [2.243, 1.184, 8.045], [7.773, 6.522, 7.73], [8.983, 6.872, 11.636], [3.988, 7.749, 12.118], [9.147, 3.828, 6.854], [1.614, 5.299, 5.596], [4.951, 4.872, 12.602], [8.038, 7.598, 5.393], [1.598, 0.23, 5.643], [6.657, 4.666, 8.989], [1.607, 3.85, 6.4], [4.051, 5.562, 8.912], [10.165, 6.702, 6.759], [6.602, 9.758, 5.872], [8.348, 2.0, 11.271], [1.216, 6.734, 6.319], [1.851, 2.626, 17.894], [8.766, 5.801, 12.796], [5.018, 9.662, 9.807], [2.69, 1.112, 6.476], [9.555, 5.253, 14.121], [6.22, -0.176, 13.108], [8.058, 9.527, 10.824], [4.407, 8.444, 10.699], [10.921, 3.292, 17.477], [8.066, 5.465, 8.91], [5.163, 4.348, 11.098], [0.976, 4.736, 11.965], [8.619, 6.443, 6.357], [5.19, 9.317, 8.244], [2.451, 5.576, 8.667], [8.099, 9.102, 6.023], [6.186, 3.362, 21.761], [4.716, 6.863, 23.148], [3.42, 1.616, 23.523], [5.114, 8.49, 16.79], [5.862, 8.612, 23.574], [10.346, 7.579, 16.598], [9.822, 3.257, 18.655], [8.715, 3.364, 21.571], [7.149, 6.567, 17.43], [7.302, 5.112, 22.052], [2.052, 1.616, 22.048], [2.397, 1.379, 19.954], [6.096, -0.03, 18.399], [9.424, 8.584, 14.473], [2.053, 8.614, 22.046], [0.619, 9.462, 15.308], [0.614, 1.612, 23.575], [8.428, 7.569, 16.073], [0.538, 5.787, 14.397], [3.421, 8.617, 23.521], [3.419, 5.119, 23.522], [4.716, -0.138, 23.151], [1.337, -0.126, 18.894], [0.678, -0.526, 17.129], [3.201, 3.311, 19.238], [2.22, 8.26, 15.286], [10.424, 2.526, 16.169], [5.146, 6.312, 19.002], [4.531, 4.276, 15.553], [3.466, 6.864, 21.564], [1.944, 8.684, 19.851], [5.861, 5.112, 23.574], [3.754, 6.066, 15.497], [8.67, 5.115, 23.527], [4.841, 2.2, 19.442], [6.266, 4.895, 18.09], [0.936, 3.365, 21.762], [7.457, 8.624, 19.981], [0.937, 6.865, 21.761], [0.614, 8.614, 23.574], [9.967, 6.864, 23.154], [10.026, 0.366, 19.257], [9.408, 3.608, 14.102], [6.17, 8.071, 18.564], [7.076, 8.851, 15.095], [8.191, -0.123, 19.338], [4.715, 3.362, 23.152], [8.716, -0.136, 21.569], [7.648, 1.712, 19.913], [8.672, 1.616, 23.528], [8.717, 6.863, 21.569], [1.303, 6.374, 16.145], [2.503, 5.144, 19.865], [7.303, 1.614, 22.054], [4.554, 8.698, 19.596], [3.923, 1.142, 12.92], [7.909, 9.19, 17.463], [3.466, -0.135, 21.565], [6.188, -0.136, 21.761], [9.968, -0.137, 23.152], [0.937, -0.136, 21.757], [2.051, 5.116, 22.048], [3.241, 7.043, 19.455], [5.862, 1.613, 23.578], [7.304, 8.614, 22.051], [4.34, 0.315, 19.542], [6.19, 6.863, 21.76], [9.966, 3.364, 23.155], [8.671, 8.617, 23.526], [6.294, -0.316, 16.35], [3.463, 3.364, 21.567], [0.613, 5.114, 23.576], [4.546, 0.104, 15.234], [3.071, 2.483, 13.551], [0.935, 3.043, 11.559], [3.294, 0.275, 17.752], [3.655, 4.147, 13.305], [8.466, 0.35, 11.693], [9.852, 0.558, 14.24], [7.317, 1.133, 15.236], [6.446, 3.864, 16.25], [0.792, 4.838, 17.161], [8.562, 3.22, 19.784], [7.506, 3.088, 14.474], [4.303, 4.188, 17.633], [2.71, 7.167, 17.548], [3.691, 7.723, 16.146], [7.409, 4.542, 19.632], [3.136, 0.953, 16.108], [1.355, 2.474, 13.226], [8.145, -0.422, 13.786], [0.378, 1.925, 14.611], [4.021, 8.925, 13.239]]}, "run_times": ["melt and quench of 2 cells with the learned potential PET-MAD, 64 runs (165 atoms): 2,112 to 6,407 s each on 4 vCPUs (AMD EPYC, Intel Xeon).", "r²SCAN relaxation, 128 runs (165 atoms): 99 to 1,020 s each on 16 vCPUs (AMD EPYC, Intel Xeon).", "HSE06 single point, 3 runs (165 atoms): 383 to 416 s each on 16 vCPUs (AMD EPYC)."]}